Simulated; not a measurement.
{"formula": "Mg6SnO8", "space_group": "Fm-3m", "property": "point defect", "of": {"defect": "interstitial O"}, "method": {"name": "r²SCAN supercell at one k-point, searched from several starting structures in PBEsol, relaxed in VASP, given its energies by single points in our DFT code, corrected for its size, and set against HSE06's band edges", "program": "VASP 6.6.1 for the supercells' structures, with our DFT code for their energies, our DFT code for the band edges and the permittivity, and pydefect 0.10.1 for the correction", "known_error": "This sort of defect wasn't checked systematically, but donors' levels deeper than 0.1 eV were 0.4 eV from measured ones on average, and anion vacancies' 0.6 eV; formation energies were 0.5 eV off for Schottky and Frenkel pairs, nearly all in halides, and a like calculation of neutral oxygen vacancies was 0.8 eV off. All those tests but the oxygen vacancies' had VASP's energies for the supercells, and not our DFT code's. The cells weren't relaxed again in our DFT code, which would usually change the energies only slightly. A capture's relaxation and emission peak are more sensitive to that."}, "notes": ["The remaining notes are on the crystal's structure and ground state.", "The gap in r²SCAN is typically 20 to 30% too narrow, by our tests."], "caution": "Some of these results are doubtful; see the notes after them.", "values": {"host_band_gap_eV": 5.57, "stable_charges": [2, 0, -1, -2], "further_charges_may_be_stable": true, "transition_levels": [{"charges": "+2/0", "above_valence_band_eV": 0.86, "below_conduction_band_eV": 4.71}, {"charges": "0/-1", "above_valence_band_eV": 4.21, "below_conduction_band_eV": 1.37}, {"charges": "-1/-2", "above_valence_band_eV": 4.82, "below_conduction_band_eV": 0.75}], "formation_energy_with_fermi_level_at_valence_band_top_eV": {"+2": 1.32, "0": 3.05, "-1": 7.25, "-2": 12.07}, "formation_energy_with_fermi_level_in_mid_gap_eV": 3.05, "growth_for_these_energies": {"favours_the_defect": "most", "chemical_potentials_from_elements_at_0_K_eV": {"O": -1.1}, "in_equilibrium_with": ["the phases into which the crystal would decompose, in its place", "O₂ gas at 1000 K and 1 bar"]}, "opposite_growth": {"chemical_potentials_from_elements_at_0_K_eV": {"O": -2.84}, "in_equilibrium_with": ["the phases into which the crystal would decompose, in its place", "elemental Sn", "solid MgO from the Materials Project", "solid Mg₂SnO₄ from Alexandria"], "adds_to_formation_energy_eV": 1.74}, "unpaired_electrons": {"+2": 2, "0": 0, "-1": 1, "-2": 0}, "capture_of_a_carrier": {"charge_before": -1, "captures": "hole", "zero_phonon_line_eV": 4.2, "relaxation_energy_eV": 2.62, "mean_phonon_energy_meV": null, "huang_rhys_factor": null, "classical_barrier_to_nonradiative_capture_eV": null, "emission_peak_if_radiative_eV": 1.58, "emission_width_at_300_K_eV": 0.95}}, "structure": {"cell": {"a": 8.537}, "sites": [["Mg", "24d", 0, 0.25, 0.25], ["Sn", "4a", 0, 0, 0], ["O", "8c", 0.25, 0.25, 0.25], ["O", "24e", 0.2391, 0, 0]], "relaxed_in": "r²SCAN", "starting_structure": "a guess, made by putting other elements into a known structure and scaling its cell"}, "ground_state": {"method": "r²SCAN", "program": "our DFT code", "energy_above_hull_meV_per_atom": 64, "magnetic_order": "none"}, "notes_on_the_results": {"notes": ["The perfect crystal gains by a distortion that a defect or a carrier set off in another calculation, so it is probably unstable at 0 K, and these numbers are for the undistorted form.", "Charges from +2 to −2 were calculated, in a supercell of 90 atoms whose images lie 10.5 Å apart. There, at one mean-value k-point, away from Γ, VASP relaxed 19 defect structures with PBEsol, and then, with r²SCAN, the best at each charge that the defect held. A relaxation stops, often at its first step in the second functional, once it is predicted to gain under 4 meV more in the first or 8 meV in the second, and that gain is counted. One that runs out of steps may have up to 50 meV left. The size correction (after Kumagai and Oba) uses a static permittivity of 9.7.", "Aligned by the mean electrostatic potential, HSE06's valence-band top lies 0.78 eV below r²SCAN's, and its conduction-band bottom 0.13 eV above r²SCAN's, whose gap is 4.66 eV with the supercell's settings. These values leave out spin–orbit coupling, which hardly changes the ground state's gap. Unless it is said below, a deep level stays put while those edges move, so its depth changes by that edge's shift.", "The formation energies and levels are from single points in our DFT code with r²SCAN, at the same k-point, on the structures that VASP relaxed: the perfect cell's and the defect's at charges of +2, +1, 0, −1 and −2. The elements' energies are our DFT code's too, as the chemical potentials are. The structures, the spins, the orbitals that decide which states count and the relaxation that follows a capture are VASP's. So are r²SCAN's own gap and band edges above, and the energy by which the perfect crystal traps a carrier, which therefore compares only roughly with the energies here.", "The level (+2/0) takes more than one electron at once, but the energy at a charge of +1 isn't settled, so a negative U isn't shown.", "At a charge of −2, it has 4 Mg at 1.86 to 1.97 Å, and one Mg atom has moved 2.0 Å towards it. At a charge of −1, with one unpaired electron and 83% of the atoms' spin on two O, it has 3 Mg at 1.89 to 2.11 Å, 1 O at 1.96 Å and 1 Sn at 2.24 Å, and one Mg atom has moved 2.9 Å off its site. At a charge of 0, it has 1 O at 1.46 Å, and one O atom has moved 0.8 Å away from it. At a charge of +2, with two unpaired electrons and 54% of the atoms' spin on one O, it has 1 O at 1.34 Å.", "These energies put the crystal 64 meV per atom above its competing phases of other formulas, so it is taken as level with them, which narrows the chemical potentials' range or fixes them. From its element at 0 K, whatever else that would form, it costs 1.10 eV less.", "At a charge of −1 the defect can capture a hole from the valence-band top, which frees 4.20 eV. The atoms then rearrange, by 19.3 amu^½ Å in mass-weighted distance, and give 2.62 eV to phonons, so the emission peaks at 1.58 eV. Of that relaxation, 0.41 eV is the correction for the cell's size, mostly for the ions' polarisation beyond it. The motion and its forces are only those within the cell. An atom moves by 1.5 Å or more, so that distance is too long if a like site lies nearer. By the forces that set off that motion, the phonons' mean energy is 40 meV, and so the Huang–Rhys factor is 66. That makes the band 0.76 eV wide at half its height in the cold, and 0.95 eV at 300 K. The two states' parabolas cross 0.24 eV up, which is the classical barrier to capture without light. Any error in HSE06's gap passes into these energies. One pair of parabolas doesn't describe so long a move, so the phonons' energy, the Huang–Rhys factor and the barrier can't be trusted. The hole is taken from its band's edge, though by this method it first traps itself in this crystal, by 0.51 eV, which would lower the zero-phonon line by as much. In our tests in GaN, this method's emission peaks were 0.15 to 0.9 eV too low.", "At a charge of 0 at least one starting structure didn't settle, or rearranged the whole cell, and is left out.", "This method gives each carrier all of its band edge's move from r²SCAN to HSE06, or none of it, though a carrier may really take a part. Carriers that several atoms near the defect share are given none, which may leave the calculated state too low at a charge of +2 and +1. So the energy at a charge of +1 turns on that, and isn't settled.", "These numbers aren't settled, and are only for information. With the Fermi level at the valence-band top, the formation energy came out at 2.33 eV at a charge of +1.", "O₂ is taken as no richer than at 1000 K and 1 bar, and all else is at 0 K. No growth is in equilibrium with so unstable a crystal. Its own atoms' chemical potentials are on average 0.06 eV higher than those that are used, and one element's may be many times that, which would shift the formation energies, but not the levels.", "Each charge's spin was chosen at a k-point that splits degenerate levels, and in PBEsol unless another came close there, so a higher one may be the true one. Only its likeliest places were calculated, so a lower one may have been missed. Only the nearest neighbours are listed, so longer bonds may be left out. HSE06 often makes so wide a gap too narrow, by a few tenths of an eV or, in the widest, by over 2 eV, so levels may lie further from one edge or both than is given, and one just inside the true gap may be missed. The edges' error also passes into the formation energies of charged states, and of those with a shallow or localised carrier."]}, "run_times": {"this_property": ["Our DFT code, HSE06 single point with band energies (15 atoms, 3×3×3 k-mesh, bands at 1 k-point): 12 s on 16 vCPUs (AMD EPYC).", "Our DFT code, r²SCAN single point with band energies (15 atoms, 5×5×5 k-mesh, bands at 4 k-points): 4 s on 4 vCPUs (AMD EPYC).", "Our DFT code, r²SCAN DFPT Γ-point phonons, permittivity and Born charges with their ground state (15 atoms, 4×4×4 k-mesh, further k-points of its own for the field's response): 16 s on 16 vCPUs (AMD EPYC).", "pydefect, finite-size charge corrections, 17 runs: 2 to 3 s each on 4 vCPUs (AMD EPYC), summing to 38 s.", "Our DFT code, r²SCAN single point, 6 runs (1 k-point): from 15 s (90 atoms) to 1.8 min (91 atoms, spin-polarised, charged cell) on 4 vCPUs (Intel Xeon), summing to 6.4 min.", "Its runs, timed or not, include those on the perfect crystal, and any on an element, but not those behind its hull of competing phases."]}}